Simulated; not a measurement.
{"formula": "Nb4Ir5Al", "space_group": "P4/mmm", "property": "Mössbauer parameters", "of": {"nucleus": "193Ir"}, "method": {"name": "r²SCAN", "program": "dft", "known_error": "These runs use's own PAW data, which differ from the ground state's."}, "notes": ["Spin–orbit coupling is left out, which can move the gradients at and beside Ir. In our tests it moved some heavy elements' by next to nothing, and Bi's in Bi₂Se₃ by over half."], "caution": "Some of these results are doubtful; see the notes after them.", "values": {"sites": {"Ir1": {"isomer_shift_mm_per_s": 1.11, "quadrupole_splitting_mm_per_s": 1.17, "Vzz_1e21_V_per_m2": 7.58, "asymmetry": 0, "Vzz_axis": "along c"}, "Ir2": {"isomer_shift_mm_per_s": 1.09, "quadrupole_splitting_mm_per_s": 0.9, "Vzz_1e21_V_per_m2": 5.86, "asymmetry": 0, "Vzz_axis": "along c"}, "Ir3": {"isomer_shift_mm_per_s": 0.53, "quadrupole_splitting_mm_per_s": 1.17, "Vzz_1e21_V_per_m2": 7.61, "asymmetry": 0, "Vzz_axis": "along c"}}, "mean_isomer_shift_mm_per_s": 0.87}, "structure": {"cell": {"a": 2.88, "c": 18.527}, "sites": [["Nb", "2g", 0, 0, 0.1035], ["Nb", "2g", 0, 0, 0.3114], ["Ir", "1c", 0.5, 0.5, 0], ["Ir", "2h", 0.5, 0.5, 0.2069], ["Ir", "2h", 0.5, 0.5, 0.4146], ["Al", "1b", 0, 0, 0.5]], "relaxed_in": "r²SCAN", "starting_structure": "a calculated one from the Alexandria database"}, "ground_state": {"method": "r²SCAN", "program": "dft", "energy_above_hull_meV_per_atom": 5, "magnetic_order": "none"}, "notes_on_the_results": {"notes": ["The parameters are for atoms at rest. Velocities are for the γ ray of 73 keV. The splitting has the sign of eQVzz, for the ground level's tabulated quadrupole moment Q of +751 mb (Stone, IAEA, INDC(NDS)-0833, 2021). A site's number counts its element's sites in the structure's order.", "At Ir2, a coarser mesh of k-points changes the quadrupole splitting by 0.05 mm/s.", "By Löwdin's projections in the DFT code, Ir1's d orbitals hold 7.91 electrons, and dxy + dx²−y² − (dxz + dyz)/2 − dz² is 0.00, with z along the axis of Vzz; Ir2's d orbitals hold 7.91 electrons, and dxy + dx²−y² − (dxz + dyz)/2 − dz² is −0.01, with z along the axis of Vzz; Ir3's d orbitals hold 8.05 electrons, and dxy + dx²−y² − (dxz + dyz)/2 − dz² is −0.02, with z along the axis of Vzz. These counts move charge from anions to cations, so they compare only between sites with like neighbours, and to about 0.03 electron. A positive imbalance makes Vzz more positive, but uneven p orbitals, which aren't counted, often outweigh it.", "The isomer shift is against Ir metal, from the density at the nucleus by a straight line that is fitted to the measured shifts of 7 sites. So few sites make the known error itself unsure, and five of them are complex ions, which we calculated in salts of our own choice."]}, "run_times": {"this_property": ["r²SCAN single point with electric field gradients (10 atoms, 2,400 k-points): 1.8 min on 4 vCPUs (Intel Xeon).", "r²SCAN single point with electric field gradients on a coarser k-mesh as a check (10 atoms, 1,296 k-points): 92 s on 4 vCPUs (Intel Xeon).", "r²SCAN single point (10 atoms, 576 k-points): 24 s on 4 vCPUs (AMD EPYC).", "Together these used 15 vCPU-minutes."]}}